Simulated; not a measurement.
{"formula": "Na4Np3PuS8", "space_group": "R-3m", "property": "orbital make-up of the electronic states", "method": {"name": "r²SCAN, with Löwdin's projections of the states", "program": "our DFT code", "known_error": "In our tests on 61 crystals, our DFT code and VASP agreed within 0.05 eV on a centre and 1 point on a share nine times in ten, but another choice of orbitals often changes a share by 10 to 60% of itself, and typically moves a centre by 0.1 eV, or by 0.3 for an early metal's d and 0.7 for a metal's p."}, "notes": ["Our DFT code projects the states on free atoms' orbitals, made orthogonal by Löwdin's method, and our own script averages over energy, so counts and shares are approximate.", "A shell's centre is the mean energy of the middle 80% of its filled states, over all its element's atoms, and its marks are the means around their 10% and 90% points. Its count includes its share of the bonds, so a formally empty shell has one too.", "In reality the 5f states of Np and Pu are much changed by spin–orbit coupling and by correlation, which are left out, so their figures are only a rough guide.", "The shares of the highest filled and the lowest empty state are means over any states that are degenerate with them. Those within 0.3 eV can differ, since a flatter band nearby can outweigh that state.", "The rest of the states lies in shells that aren't named, such as most elements' outer s, or in no orbital, as between the atoms. Most metals' empty p shells aren't projected on, so their neighbours' counts and shares take in part of that weight.", "The d shells of Np and Pu are wide enough to take in part of the neighbours' states, so their weight in the filled states can be too high.", "The remaining notes are on the crystal's structure and ground state.", "A partly filled 5f shell has several states in r²SCAN, and a calculation can end in one that is up to 0.1 eV per atom above the lowest, with another gap and another ranking of the magnetic orders.", "The ground state's moments on neptunium and plutonium are the spins alone, without the orbital moments that spin–orbit coupling brings. The real moments on neptunium and plutonium, and their order, may be quite different, or they may vanish.", "r²SCAN puts the filled 5f levels of neptunium and plutonium too high and the empty ones too low, so the real gap may be much wider than r²SCAN's.", "The ground state's two gaps alone don't show whether spin–orbit coupling has inverted the bands.", "With spin–orbit coupling a gap in r²SCAN is usually too narrow, unless the bands are inverted, so it needn't be nearer the real one than the gap without.", "r²SCAN can choose the wrong magnetic order, or give one to a crystal that really has none."], "structure": {"cell": {"a": 8.199, "c": 19.799}, "sites": [["Na", "3a", 0, 0, 0], ["Na", "9e", 0.5, 0, 0], ["Np", "9d", 0.5, 0, 0.5], ["Pu", "3b", 0, 0, 0.5], ["S", "6c", 0, 0, 0.2444], ["S", "18h", 0.1667, 0.8333, 0.0895]], "relaxed_in": "r²SCAN", "starting_structure": "a calculated one from the Alexandria database"}, "values": {"filled_shells": {"Np 6d": {"electrons_per_atom": 1.9, "centre_eV": null, "lower_mark_eV": null, "upper_mark_eV": -2.6}, "Np 5f": {"electrons_per_atom": 4.2, "centre_eV": -0.83, "lower_mark_eV": -2.4, "upper_mark_eV": -0.4}, "Pu 6d": {"electrons_per_atom": 2.0, "centre_eV": null, "lower_mark_eV": null, "upper_mark_eV": -2.6}, "Pu 5f": {"electrons_per_atom": 5.3, "centre_eV": -1.04, "lower_mark_eV": -2.5, "upper_mark_eV": -0.5}, "S 3p": {"electrons_per_atom": 4.7, "centre_eV": -3.44, "lower_mark_eV": -4.5, "upper_mark_eV": -2.6}}, "shares_within_0.3_eV_of_the_valence_band_top_percent": {"Np 5f": 74, "S 3p": 16, "Pu 5f": 5, "Np 6d": 3, "Pu 6d": 1, "the rest": 1}, "shares_within_0.3_eV_of_the_conduction_band_bottom_percent": {"Pu 5f": 78, "S 3p": 7, "Np 6d": 6, "Np 5f": 6, "Pu 6d": 1, "the rest": 2}, "shares_of_the_highest_filled_state_percent": {"Np 5f": 70, "S 3p": 23, "Pu 5f": 6, "the rest": 1}, "shares_of_the_lowest_empty_state_percent": {"Pu 5f": 84, "Np 6d": 9, "S 3p": 3, "Np 5f": 2, "Pu 6d": 1, "the rest": 2}, "other_spins_edge_below_the_valence_band_top_eV": 2.26, "other_spins_edge_above_the_conduction_band_bottom_eV": 0.8, "top_and_bottom_have_opposite_spins": false}, "ground_state": {"method": "r²SCAN", "program": "our DFT code", "energy_above_hull_meV_per_atom": 0, "magnetic_order": "ferromagnetic", "kind_of_order_is_decided_in_this_method": false}, "notes_on_the_results": {"notes": ["Part of Np 6d lies far down, among the s bands, which pull its lower mark down to −13.1 eV, and can pull its centre too, which comes out at −5.02 eV, so neither is given as a value.", "Part of Pu 6d lies far down, among the s bands, which pull its lower mark down to −13.2 eV, and can pull its centre too, which comes out at −5.43 eV, so neither is given as a value.", "Energies are from the valence-band top, and states are counted down to −12 eV, or −17 for Np 6d, Pu 6d and S 3p. A shell may have gaps between its marks, so its centre is a mean and needn't be a level. Weight in a distant band can pull a mark far out, and the centre too."]}, "run_times": {"this_property": ["Our DFT code, r²SCAN single point with density of states (16 atoms, 5×5×5 k-mesh, 9×9×9 k-mesh for the density of states, spin-polarised): 14 min on 16 vCPUs (Intel Xeon)."]}}